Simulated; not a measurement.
{"material": "amorphous Ge₃₁Sb₂₇Te₂₅S₁₇", "family": "selector and phase-change alloys", "design": {"base": "Ge", "second": "Sb", "second_percent": 27, "third": "Te", "third_percent": 25, "fourth": "S", "fourth_percent": 17}, "nominal_atomic_percent": {"Ge": 31.0, "S": 17.0, "Sb": 27.0, "Te": 25.0}, "method": "One cell of this glass, which learned potentials quenched from the melt and DFT then relaxed. One cell's values scatter about the glass's. The melts were cooled under a load, which was chosen to bring six trial glasses near their measured densities. So fast a quench leaves more disorder than a real glass has, and the composition may really crystallise or unmix. VASP then calculated the cells in r²SCAN+rVV10 at one k-point, without spin. A cell counts as relaxed if no force is over 0.15 eV/Å. A learned potential proposes how the ions follow a strain or a field, and directions in which it slides are pinned. That can leave one cell's modulus a fifth too high. The moduli are Voigt's averages, an upper bound. Neighbours are counted within 0.4 Å of the sum of their covalent radii but not across four-membered rings, and their means are over the atoms. The mean bond length averages each kind of bond's median. The formation energy is from the elements' crystals and molecules, whose runs had their own cutoff and k-meshes, with no correction. The electrons' responses are plain r²SCAN's. The spectrum is of independent electrons on a finer mesh, with the empty bands raised by HSE06's shift. Tauc's line is fitted where α is 100,000 to 400,000 per cm. The index is at 1550 nm, from that spectrum alone. The index leaves out the defects' absorption, below the Tauc gap or under 0.25 eV in r²SCAN. A nearly gapless cell's index can be a fifth from the others'.", "check_against_measurements": {"summary": "Against measurements on chalcogenide films and glasses, this method's mean error, and its root-mean-square error in a change, were: density 3% low and 4% (32 cases, and 1 with no value); Young's modulus 14% low and 20% (32 cases); index 7% high and 11% (18 cases); dielectric constant κ 4% high and 24% (8 cases, and 2 with no value); Tauc gap 22% low and 29% (27 cases). Over amorphous materials of all sorts, they were 1% high and 2% for 50 bond lengths, and 1% high and 13% for 53 coordination numbers. Between like materials the Tauc gap did no better than predicting no change. There were too few cases to judge dielectric constant κ. No formation energy or thermal conductivity was compared.", "properties": {"density": {"bar": "met", "least_change_taken_as_resolved": "10%"}, "Young's modulus": {"bar": "missed, with an error in a change of 20%, against a bar of 13% and 44% for predicting no change", "least_change_taken_as_resolved": "22%"}, "refractive index": {"bar": "missed, with an error in a change of 11%, against a bar of 3.5% and 22% for predicting no change", "least_change_taken_as_resolved": "13%"}, "mean bond length": {"bar": "missed, with an error in a change of 2.7% among films, against a bar of 2% and 22% for predicting no change", "least_change_taken_as_resolved": "4%"}, "mean coordination number": {"bar": "missed, with an error in a change of 13% (15% among films), against a bar of 10% and 69% for predicting no change", "least_change_taken_as_resolved": "17%"}}, "failed": {"Tauc gap, between like materials": "an error in a change of 29%, against a bar of 9% and 24% for predicting no change"}}, "atoms_in_the_cell": {"Ge": 32, "S": 17, "Sb": 28, "Te": 26}, "density_g_per_cm3": 5.181, "youngs_modulus_gpa": 29.679, "mean_coordination": 2.951, "mean_bond_length_angstrom": 2.636, "formation_energy_ev_per_atom": -0.012, "refractive_index": 4.366, "tauc_gap_ev": 0.598, "bulk_modulus_gpa": 22.46, "shear_modulus_gpa": 11.596, "hse06_gap_between_levels_at_gamma_ev": 0.657, "failures": ["It gave no response to a field. Its gap in r²SCAN is under 0.25 eV, which is too narrow for a finite field."], "structure_from_the_learned_potential": {"cubic_cell_side_angstrom": 14.518, "positions_angstrom": {"Ge": [[7.704, 12.212, 4.816], [12.575, 6.232, 9.706], [10.946, 5.941, 1.308], [7.495, 1.519, 13.973], [7.694, 7.332, 11.533], [1.528, 1.558, 8.802], [7.724, 3.333, 1.116], [9.889, 1.573, 5.596], [11.178, 11.256, 6.855], [11.503, 4.327, 6.928], [14.368, 7.778, 1.409], [8.385, 7.663, 7.371], [7.688, 12.856, 7.204], [8.233, 2.899, 11.969], [0.382, 0.338, 1.679], [13.952, 4.333, 10.444], [7.782, 5.363, 7.996], [10.281, 5.838, 10.669], [9.091, 8.668, 3.69], [6.472, 1.17, 4.789], [2.024, 1.615, 4.508], [7.306, 10.946, 1.142], [5.44, 0.146, 11.719], [1.856, 0.551, 11.159], [1.166, 6.467, 12.955], [7.148, 9.826, 4.668], [0.773, 9.59, 2.729], [1.375, 10.23, 7.188], [2.113, 8.425, 4.458], [0.315, 8.641, 12.209], [10.569, 12.391, 9.873], [4.74, 7.264, 9.664]], "S": [[1.731, 6.742, 0.618], [5.903, 13.409, 4.298], [2.067, 13.773, 0.089], [3.066, 10.145, 5.671], [5.286, 0.864, 13.934], [12.683, 6.235, 7.457], [8.595, 1.163, 3.706], [2.169, 10.392, 1.119], [3.537, 13.568, 11.295], [6.26, 3.827, 2.774], [3.718, 1.133, 2.935], [12.366, 12.192, 8.599], [6.628, 5.733, 10.006], [0.055, 13.783, 11.659], [8.973, 11.465, 8.5], [5.789, 8.962, 11.015], [1.938, 2.219, 12.652]], "Sb": [[13.854, 3.277, 6.132], [4.035, 3.293, 1.838], [7.465, 12.868, 11.668], [4.261, 3.261, 12.859], [12.956, 8.991, 14.058], [9.739, 3.763, 8.89], [9.69, 13.065, 3.218], [11.231, 14.167, 13.004], [11.815, 6.421, 13.321], [4.364, 9.052, 13.137], [1.506, 6.587, 6.413], [14.446, 4.034, 2.188], [8.458, 7.012, 1.696], [12.937, 6.324, 3.119], [4.146, 7.156, 3.201], [13.674, 0.897, 7.748], [3.624, 13.066, 6.507], [3.343, 12.463, 1.822], [2.239, 10.39, 11.649], [10.373, 3.35, 1.612], [1.696, 8.209, 8.839], [10.471, 7.684, 5.677], [13.569, 8.689, 9.892], [6.146, 9.074, 7.048], [4.545, 6.774, 6.06], [14.01, 4.424, 13.12], [0.609, 12.108, 13.449], [13.505, 11.412, 3.593]], "Te": [[13.589, 9.759, 5.978], [1.716, 4.133, 9.173], [10.973, 11.268, 12.134], [10.724, 2.794, 13.361], [3.595, 6.097, 11.979], [10.735, 10.385, 2.607], [5.511, 12.406, 8.547], [7.806, 0.935, 7.327], [1.435, 12.576, 8.225], [5.382, 11.676, 13.883], [5.414, 2.39, 10.402], [7.098, 4.821, 13.552], [1.322, 13.309, 3.875], [5.881, 4.369, 6.513], [12.61, 2.12, 10.075], [8.682, 13.626, 14.267], [8.425, 8.969, 14.215], [9.502, 0.203, 10.47], [9.912, 4.978, 4.927], [12.715, 13.371, 1.09], [3.524, 1.393, 6.985], [2.36, 4.513, 3.885], [13.046, 2.087, 3.717], [9.505, 8.309, 9.644], [11.381, 13.677, 5.427], [5.358, 9.803, 2.797]]}}, "structure_relaxed_by_dft": {"cubic_cell_side_angstrom": 14.543, "positions_angstrom": {"Ge": [[7.686, 12.27, 4.664], [12.48, 6.111, 9.874], [11.009, 5.918, 1.273], [7.626, 1.422, 13.979], [7.682, 7.328, 11.637], [1.597, 1.508, 8.875], [7.816, 3.255, 1.112], [9.793, 1.664, 5.447], [10.965, 11.313, 6.772], [11.327, 4.145, 7.044], [14.414, 7.957, 1.406], [8.494, 7.61, 7.43], [7.614, 12.918, 7.09], [8.166, 2.836, 11.894], [0.542, 0.337, 1.566], [13.913, 4.235, 10.555], [7.726, 5.374, 8.095], [10.172, 5.781, 10.806], [9.198, 8.725, 3.686], [6.392, 1.187, 4.625], [2.028, 1.776, 4.539], [7.249, 10.899, 1.186], [5.562, 0.138, 11.615], [1.982, 0.577, 11.231], [1.229, 6.487, 13.011], [7.177, 9.847, 4.59], [0.822, 9.785, 2.722], [1.484, 10.14, 7.311], [2.13, 8.53, 4.4], [0.346, 8.602, 12.163], [10.581, 12.326, 9.879], [4.713, 7.609, 9.816]], "S": [[1.773, 6.914, 0.646], [5.85, 13.461, 4.146], [2.203, 13.771, 0.013], [3.146, 10.064, 5.774], [5.39, 0.83, 13.894], [12.368, 6.119, 7.632], [8.524, 1.156, 3.548], [2.199, 10.463, 1.044], [3.63, 13.592, 11.304], [6.316, 3.85, 2.685], [3.509, 1.435, 2.686], [12.31, 12.001, 8.543], [6.438, 5.882, 9.98], [0.183, 13.814, 11.667], [9.011, 11.486, 8.302], [5.905, 9.074, 11.32], [2.043, 2.201, 12.738]], "Sb": [[13.803, 3.235, 6.338], [4.039, 3.637, 1.708], [7.353, 12.772, 11.319], [4.444, 3.216, 13.199], [12.987, 9.051, 14.0], [9.571, 3.678, 9.064], [9.779, 13.195, 3.145], [11.165, 14.142, 13.104], [11.84, 6.471, 13.339], [4.387, 8.947, 13.342], [0.369, 7.102, 5.896], [0.209, 4.292, 2.461], [8.538, 7.007, 1.732], [12.943, 6.487, 3.075], [4.077, 6.902, 3.482], [13.753, 0.771, 7.85], [3.633, 13.103, 6.362], [3.508, 12.443, 1.717], [2.382, 10.255, 11.653], [10.491, 3.288, 1.563], [1.53, 7.739, 8.53], [10.55, 7.7, 5.713], [13.607, 8.545, 9.844], [6.316, 9.049, 7.002], [4.55, 6.852, 6.343], [14.034, 4.483, 13.266], [0.765, 12.069, 13.386], [13.62, 11.659, 3.56]], "Te": [[13.7, 9.78, 6.091], [1.522, 4.156, 9.066], [11.137, 11.234, 12.128], [10.859, 2.755, 13.358], [3.567, 6.029, 11.937], [10.847, 10.466, 2.601], [5.493, 12.599, 8.534], [7.794, 0.991, 7.202], [1.624, 12.499, 8.326], [5.37, 11.634, 13.921], [5.635, 2.354, 10.369], [7.161, 4.762, 13.579], [1.422, 13.445, 3.826], [5.999, 4.447, 6.411], [12.601, 1.979, 10.124], [8.776, 13.62, 14.499], [8.453, 8.973, 14.253], [9.364, 0.063, 10.511], [9.944, 4.979, 4.963], [12.847, 13.317, 1.174], [3.554, 1.388, 7.059], [2.094, 4.693, 4.639], [13.281, 2.196, 3.737], [9.516, 8.318, 9.76], [11.29, 13.827, 5.545], [5.301, 9.628, 2.805]]}}, "run_times": ["melt and quench on a learned NEP in LAMMPS, and an anneal on PET-MAD-S 1.6, 6 runs (97 to 103 atoms): 999 to 1,129 s each on 4 vCPUs (AMD EPYC).", "r²SCAN+rVV10 relaxation in VASP, 6 runs (97 to 103 atoms): 668 to 1,727 s each on 16 vCPUs (AMD EPYC, Intel Xeon).", "r²SCAN response to a field in VASP, 2 runs (97 atoms): 1,604 to 2,989 s each on 16 vCPUs (Intel Xeon).", "r²SCAN+rVV10 force constants in VASP, 2 runs (97 atoms): 578 to 644 s each on 16 vCPUs (AMD EPYC).", "r²SCAN+rVV10 elastic constants in VASP, 6 runs (97 to 103 atoms): 843 to 1,766 s each on 16 vCPUs (AMD EPYC, Intel Xeon).", "HSE06 levels in VASP, 4 runs (97 to 103 atoms): 149 to 291 s each on 16 vCPUs (AMD EPYC).", "r²SCAN optical spectrum in VASP, 4 runs (97 to 103 atoms): 569 to 909 s each on 16 vCPUs (AMD EPYC).", "r²SCAN response to a field in VASP, with no result, 2 runs: 64 to 122 s each on 16 vCPUs (AMD EPYC, Intel Xeon)."]}